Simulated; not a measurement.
{"film": "amorphous In–Ga oxide (In:Ga = 1:2)", "defect": "an oxygen vacancy", "method": "Plane-wave PAW DFT in VASP 6.6.1, with the potentials In_d, Ga_d_GW, Zn, O and H, at 450 eV, in a periodic amorphous cell of about 72 metal atoms, made self-consistent at the one k-point (¼, ¼, ¼). Each run begins with a rough one in PBEsol, which in a charged cell gives a BRMIX warning, as it starts from neutral atoms. Every run is a single point at a structure that r²SCAN relaxed in our DFT code, in a cell that a learned potential had quenched. A defect's structure is a minimum from a search about one site. It needn't be the lowest there, nor its charge the stable one. The cell has one defect for about 100 O, and a uniform background cancels any charge. Its O are matched to the perfect film's by the least movement, which also names any vacant site, and a distance from the defect is from the nearest of that site and its H. r²SCAN and LAK are meta-GGAs, and HSE06 is a screened hybrid. A quadrupole coupling, as NMR sees it, is C_Q = eQV_zz/h, where V_zz is the largest principal value in size of the electric field gradient at the nucleus, with the atoms at rest and no spin. η is that tensor's asymmetry, from 0 to 1, and near 1 the sign of C_Q means little. Q is 2.85783 for ²H, −25.58 for ¹⁷O, 772 for ¹¹⁵In, 107 for ⁷¹Ga and 122 for ⁶⁷Zn, in mb (Pyykkö, Mol. Phys. 116, 1328, 2018), the last good to 8%. The cores are frozen, so their polarisation is left out. The atoms described are any H, any hydroxyl's O, the nearest metal to any H on metal and, where electrons are trapped, the nearby metal or pair of metals whose spheres gain most s electrons in r²SCAN. Beside an H, those must also match the metals that hold the electrons in our DFT code. If that leaves no O or no metal, the most changed one is added, which is that within 4 Å whose 1s level the defect moves most, up or down. In, Ga and Zn count as bonded to O within 2.65, 2.35 and 2.5 Å, and to H within 2.45, 2.2 and 2.25, and H to O within 1.3.", "film's_making": "The film is modelled by 8 cubic, periodic and stoichiometric cells of 180 atoms, with no surface and no hydrogen of their own. A learned potential cooled each from a melt, at 10 K/ps from 1,900 to 700 K, at no pressure. r²SCAN relaxed the cells to zero pressure, though a cube keeps a shear stress of about 1 GPa, and aged them: it put a vacancy (neutral, and +2) or a proton at each O, or a hydride beside each metal atom, relaxed, undid that and relaxed again, and kept any form that was over 0.04 eV lower with no O–O or metal–metal bond. A wider search can still find lower ones. A sputtered or ALD film isn't made so, and its structure may differ.", "known_errors": "Against PySCF's r²SCAN with all electrons in 11 small molecules, the gradients at In, Ga and Zn were on average 10 to 12% too small with the usual potentials, and 2 to 4% with semicore ones, which free the next s and p shells. With either they were about 4% too small at O, and 3% too large at H. In four cells of amorphous InGaZnO₄, semicore potentials raised In's by 10%, Ga's by 9% and Zn's by 4%. No value here is corrected for that. In five defects' cells with the usual potentials, a cutoff of 600 eV or four k-points moved an element's in r²SCAN by under 1% on average. No larger cell was tried, and no second code has repeated a film.", "lab_check": "Against seven measured couplings of Zn, Ga and O in crystalline oxides and hydroxides, r²SCAN's median miss was 20%, which misses our bar of 15%, LAK's 20% and HSE06's 18%. r²SCAN's were 20 to 26% too small at three Ga, 43% at the one Zn, and up to 17% too large at three O. With semicore potentials, which we tried afterwards, its median miss was 18%. We found none at In or H, or in a film.", "series": "Quadrupole couplings: oxygen vacancies in amorphous In–Ga oxide (In:Ga = 1:2)", "cell": {"name": "cell 3, site 164", "atoms_with_no_defect": "In24 Ga48 O108", "side_Å": 12.97, "film's_density_g/cm³": 5.82}, "charge": "0", "metals_about_the_vacant_site_in_the_perfect_film": "InGa2", "atoms_within_4_Å_of_the_defect_or_described_below,_by_their_numbers_in_this_cell,_xyz_in_Å": "the vacant site: 0.00 0.00 0.00; Ga 49: 0.95 0.14 0.80; O 122: 0.69 1.99 0.66; In 1: 1.05 -1.30 -1.46; O 82: 0.32 -0.72 2.45; Ga 69: -0.60 2.44 -0.60; Ga 60: -1.55 -1.37 1.93; O 145: -2.17 0.43 1.93; O 107: -0.79 -2.40 -1.51; O 129: 2.73 -0.03 -1.24; O 171: -2.35 1.76 -0.82; O 98: 2.82 -0.90 1.32; O 104: 0.22 -0.43 -3.24; O 115: 0.07 2.57 -2.29; O 93: 1.34 -3.21 -0.02; O 162: -2.75 -2.07 0.61; Ga 68: -0.57 -3.48 -0.09; O 125: -0.63 -3.05 1.72; In 11: 1.46 -2.63 2.03; Ga 38: -3.30 1.32 0.76; Ga 71: 0.20 1.32 -3.65", "about_this_form": ["In r²SCAN this form's highest filled level lies 0.3 to 0.7 eV under the conduction edge. "], "nuclei": [{"nucleus": "¹⁷O of atom 122", "is": "the most changed O within 4 Å", "neighbours_(and_how_many_O_each_metal_has)": "Ga at 1.86 Å (4 O), Ga at 1.87 Å (3 O), In at 2.27 Å (6 O)", "from_the_defect_Å": 2.2, "in_the_perfect_film": "Ga at 1.85 Å (5 O), Ga at 1.94 Å (5 O), In at 2.14 Å (6 O)", "moved_from_there_Å": 0.45, "in_the_perfect_film_in_r²SCAN": {"C_Q_MHz": 4.3, "η": 0.8}, "C_Q_MHz": {"r²SCAN": 5.93, "LAK": 5.51, "HSE06": 6.14}, "η": {"r²SCAN": 0.34, "LAK": 0.38, "HSE06": 0.35}}, {"nucleus": "⁷¹Ga of atom 49", "is": "a metal with a share of the trapped electrons", "neighbours": "O at 1.87, 1.96 and 2.21 Å; nearest metal In at 2.68 Å", "from_the_defect_Å": 1.25, "in_the_perfect_film": "O at 1.85, 1.94, 1.94, 2.03 and 2.11 Å; nearest metal Ga at 2.86 Å", "moved_from_there_Å": 0.73, "s_electrons_gained_in_r²SCAN": 0.19, "in_the_perfect_film_in_r²SCAN": {"C_Q_MHz": 24.6, "η": 0.71}, "C_Q_MHz": {"r²SCAN": 31.2, "LAK": 32.4, "HSE06": 32.3}, "η": {"r²SCAN": 0.34, "LAK": 0.37, "HSE06": 0.36}}, {"nucleus": "¹¹⁵In of atom 1", "is": "a metal with a share of the trapped electrons", "neighbours": "O at 2.12, 2.14, 2.14, 2.15 and 2.40 Å; nearest metal Ga at 2.68 Å", "from_the_defect_Å": 2.22, "in_the_perfect_film": "O at 2.09, 2.12, 2.13, 2.17, 2.19 and 2.35 Å; nearest metal Ga at 3.03 Å", "moved_from_there_Å": 0.1, "s_electrons_gained_in_r²SCAN": 0.07, "in_the_perfect_film_in_r²SCAN": {"C_Q_MHz": -166, "η": 0.64}, "C_Q_MHz": {"r²SCAN": 190, "LAK": 197, "HSE06": 203}, "η": {"r²SCAN": 0.49, "LAK": 0.43, "HSE06": 0.47}}], "other_atoms_within_4_Å": {"columns": "the atom (and its neighbours), its distance from the defect in Å, C_Q in MHz in the perfect film in r²SCAN, the same here in r²SCAN, LAK and HSE06, and η here in r²SCAN", "rows": ["O 82 (InGa3) 2.57 1.45 2.66 2.55 2.61 0.52", "Ga 69 (4 O, was 5 O) 2.58 -12.6 29.0 28.9 29.7 0.30", "Ga 60 (5 O) 2.83 15.5 -12.3 -12.4 -12.7 0.93", "O 145 (InGa2) 2.93 5.30 4.99 4.63 5.25 0.12", "O 107 (In2Ga) 2.94 -4.90 -4.89 -4.63 -5.13 0.91", "O 129 (In2Ga) 3.00 4.95 4.40 4.06 4.60 0.44", "O 171 (Ga3) 3.05 6.13 5.69 5.38 5.85 0.19", "O 98 (InGa3) 3.24 1.97 2.13 1.89 2.28 0.63", "O 104 (In2Ga) 3.27 3.90 4.19 -3.90 4.47 1.00", "O 115 (InGa2) 3.44 5.19 5.06 4.77 5.25 0.87", "O 93 (In3Ga) 3.47 1.30 2.14 2.05 2.33 0.62", "O 162 (In2Ga) 3.50 4.65 4.09 3.88 4.26 0.31", "Ga 68 (4 O) 3.52 30.6 27.5 27.7 28.3 0.53", "O 125 (InGa2) 3.56 2.17 2.22 2.15 2.25 0.99", "In 11 (6 O) 3.63 -228 194 190 205 0.92", "Ga 38 (4 O) 3.64 -14.4 -20.7 -20.7 -21.6 0.55", "Ga 71 (4 O) 3.88 22.4 19.7 19.8 20.7 0.71"]}, "run_times": ["r²SCAN ground state, with core levels and field gradients, in VASP, 2 runs (179 to 180 atoms): 732 to 1,068 s each on 16 vCPUs (Intel Xeon).", "LAK ground state, with core levels and field gradients, in VASP (179 atoms): 859 s on 16 vCPUs (AMD EPYC).", "HSE06 ground state, with core levels and field gradients, in VASP (179 atoms): 3,173 s on 16 vCPUs (Intel Xeon)."]}